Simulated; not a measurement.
{"formula": "Cs5CuP2", "space_group": "P6_3/mmc", "property": "orbital make-up of the electronic states", "method": {"name": "r²SCAN+rVV10, with Löwdin's projections of the states", "program": "our DFT code", "known_error": "In our tests on 61 crystals, our DFT code and VASP agreed within 0.05 eV on a centre and 1 point on a share nine times in ten, but another choice of orbitals often changes a share by 10 to 60% of itself, and typically moves a centre by 0.1 eV, or by 0.3 for an early metal's d and 0.7 for a metal's p."}, "notes": ["Our DFT code projects the states on free atoms' orbitals, made orthogonal by Löwdin's method, and our own script averages over energy, so counts and shares are approximate.", "A shell's centre is the mean energy of the middle 80% of its filled states, over all its element's atoms, and its marks are the means around their 10% and 90% points. Its count includes its share of the bonds, so a formally empty shell has one too.", "Energies are from the valence-band top, and states are counted down to −12 eV, or −17 for Cs 5p and P 3p. A shell may have gaps between its marks, so its centre is a mean and needn't be a level. Weight in a distant band can pull a mark far out, and the centre too.", "The shares of the highest filled and the lowest empty state are means over any states that are degenerate with them. Those within 0.3 eV can differ, since a flatter band nearby can outweigh that state.", "The empty d shell of Cs isn't projected on, so the other atoms' shares take in part of that weight.", "These states are calculated without spin–orbit coupling, which would split Cs 5p."], "caution": "Some of these results are doubtful; see the notes after them.", "structure": {"cell": {"a": 6.096, "c": 19.053}, "sites": [["Cs", "2c", "1/3", "2/3", 0.25], ["Cs", "4e", 0, 0, 0.1476], ["Cs", "4f", "1/3", "2/3", 0.0496], ["Cu", "2d", "1/3", "2/3", 0.75], ["P", "4f", "1/3", "2/3", 0.6336]], "relaxed_in": "r²SCAN+rVV10", "starting_structure": "a calculated one, made by putting other elements into a structure from the Materials Project or the Crystallography Open Database and relaxing it with the learned potential PET-OMat"}, "values": {"filled_shells": {"Cs 5p": {"electrons_per_atom": 5.9, "centre_eV": -10.31, "lower_mark_eV": -11.0, "upper_mark_eV": -9.7}, "Cu 3d": {"electrons_per_atom": 9.8, "centre_eV": -2.27, "lower_mark_eV": -2.9, "upper_mark_eV": -1.5}, "P 3p": {"electrons_per_atom": 4.7, "centre_eV": -1.19, "lower_mark_eV": -2.9, "upper_mark_eV": -0.3}}, "shares_within_0.3_eV_of_the_valence_band_top_percent": {"P 3p": 70, "Cu 3d": 15, "the rest": 15}, "shares_within_0.3_eV_of_the_conduction_band_bottom_percent": {"P 3p": 6, "Cu 3d": 2, "the rest": 92}, "shares_of_the_highest_filled_state_percent": {"P 3p": 77, "Cu 3d": 15, "the rest": 8}, "shares_of_the_lowest_empty_state_percent": {"Cu 3d": 3, "the rest": 97}}, "ground_state": {"method": "r²SCAN+rVV10", "program": "our DFT code", "energy_above_hull_meV_per_atom": 0, "magnetic_order": "none"}, "notes_on_the_results": {"notes": ["The highest energy at which Cs 5p holds most of the states is −9.65 eV, and the next band begins 0.45 eV above that.", "The rest of the states lies in shells that aren't named, such as most elements' outer s, or in no orbital, as between the atoms. At the conduction-band bottom it is so large that the named shells are a poor description. Most metals' empty p shells aren't projected on, so their neighbours' counts and shares take in part of that weight.", "The remaining notes are on the crystal's structure and ground state.", "In r²SCAN+rVV10, a gap as narrow as this crystal's is often half the real one, or less."]}, "run_times": {"this_property": ["Our DFT code, r²SCAN+rVV10 single point with density of states (16 atoms, 108 k-points, 363-point k-mesh for the density of states): 53 s on 16 vCPUs (Intel Xeon)."]}}